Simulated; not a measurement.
{"formula": "Rb2Na2BaF7", "space_group": "C2/m", "property": "band gap", "method": {"name": "HSE06, without phonons or spin–orbit coupling", "program": "dft", "known_error": "We have no test on such magnets, and in our tests on 44 magnetic insulators of 3d metals HSE06 missed the measured gap by 0.7 eV on average."}, "notes": ["Coordinates of k are in the reciprocal axes of the conventional cell.", "The remaining notes are on the crystal's structure and ground state.", "r²SCAN can choose the wrong magnetic order, or give one to a crystal that really has none."], "caution": "The crystal's structure or ground state is in some doubt; see the notes after the results.", "structure": {"cell": {"a": 23.005, "b": 4.391, "c": 4.084, "beta": 96.36}, "sites": [["Rb", "4i", 0.1855, 0, 0.2031], ["Na", "4i", 0.398, 0, 0.3607], ["Ba", "2a", 0, 0, 0], ["F", "2d", 0, 0.5, 0.5], ["F", "4i", 0.0843, 0, 0.6105], ["F", "4i", 0.3038, 0, 0.28], ["F", "4i", 0.4329, 0, 0.8762]], "relaxed_in": "r²SCAN", "starting_structure": "a calculated one from the Alexandria database"}, "values": {"band_gap_eV": 1.39, "gap_type": "direct", "valence_top_at": "zone-boundary point k = (0.5, 0.5, −0.5)", "conduction_bottom_at": "zone-boundary point k = (0.5, 0.5, −0.5)", "least_direct_gap_eV": 1.39, "sizes_of_the_largest_moments_within_atomic_spheres_μB": {"F": 0.6}}, "ground_state": {"method": "r²SCAN", "program": "dft", "energy_above_hull_meV_per_atom": 51, "band_gap_eV": 0.25, "magnetic_order": "ferromagnetic", "kind_of_order_is_decided_in_this_method": false}, "notes_on_the_results": {"notes": ["Both edges belong to the minority spin.", "The conduction bands are as low at a point near k = (0.57, 0, −0.22), to within 0.01 eV.", "The remaining notes are on the crystal's structure and ground state.", "The crystal's relaxation began in space group I4/mmm with 12 atoms in the primitive cell, and didn't keep that symmetry.", "The magnetic order is undecided, since the lowest states are too close to rank with confidence."]}, "run_times": {"this_property": ["HSE06 single point with band energies, 2 runs (12 atoms, 35 k-points, bands at 8 k-points, spin-polarised): 28 to 39 s each on 16 vCPUs (Intel Xeon)."]}}